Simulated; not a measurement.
{"formula": "Ca5Y3S8", "space_group": "R-3m", "property": "orbital make-up of the electronic states", "method": {"name": "r²SCAN, with Löwdin's projections of the states", "program": "our DFT code", "known_error": "In our tests on 61 crystals, our DFT code and VASP agreed within 0.05 eV on a centre and 1 point on a share nine times in ten, but another choice of orbitals often changes a share by 10 to 60% of itself, and typically moves a centre by 0.1 eV, or by 0.3 for an early metal's d and 0.7 for a metal's p."}, "notes": ["Our DFT code projects the states on free atoms' orbitals, made orthogonal by Löwdin's method, and our own script averages over energy, so counts and shares are approximate.", "A shell's centre is the mean energy of the middle 80% of its filled states, over all its element's atoms, and its marks are the means around their 10% and 90% points. Its count includes its share of the bonds, so a formally empty shell has one too.", "Energies are from the Fermi level, and states are counted down to −17 eV. A shell may have gaps between its marks, so its centre is a mean and needn't be a level. Weight in a distant band can pull a mark far out, and the centre too.", "Densities of states are of both spins, and are converged to about 5%, except beside narrow peaks and in dips. Those at the Fermi level are averaged over about 0.1 eV, so beside a steep edge they take in its tail.", "The rest of the states lies in shells that aren't named, such as most elements' outer s, or in no orbital, as between the atoms. Most metals' empty p shells aren't projected on, so their neighbours' counts and shares take in part of that weight.", "The empty d shell of Ca is projected on for the shares, and not for the counts.", "The d shells of Ca and Y are wide enough to take in part of the neighbours' states, so their weight in the filled states and at the Fermi level can be too high."], "values": {"filled_shells": {"Y 4d": {"electrons_per_atom": 2.1, "centre_eV": null, "lower_mark_eV": null, "upper_mark_eV": -0.3}, "S 3p": {"electrons_per_atom": 5.1, "centre_eV": -4.99, "lower_mark_eV": -6.1, "upper_mark_eV": -4.2}}, "states_at_the_fermi_level_per_eV_per_atom": 0.31, "mean_states_per_eV_per_atom_in_ranges_from_the_fermi_level": {"−1.5 to 0 eV": 0.13, "−0.3 to 0 eV": 0.25, "0 to 0.3 eV": 0.33, "0 to 1.5 eV": 0.43}, "shares_at_the_fermi_level_percent": {"Y 4d": 56, "Ca 3d": 28, "S 3p": 8, "the rest": 7}, "states_at_the_fermi_level_per_eV_per_atom_of_its_element": {"Ca 3d": 0.27, "Y 4d": 0.92, "S 3p": 0.05}}, "structure": {"cell": {"a": 7.918, "c": 19.541}, "sites": [["Ca", "3a", 0, 0, 0], ["Ca", "3b", 0, 0, 0.5], ["Ca", "9d", 0.5, 0, 0.5], ["Y", "9e", 0.5, 0, 0], ["S", "6c", 0, 0, 0.2516], ["S", "18h", 0.1652, 0.8348, 0.5848]], "relaxed_in": "r²SCAN", "starting_structure": "a calculated one from the Alexandria database"}, "ground_state": {"method": "r²SCAN", "program": "our DFT code", "energy_above_hull_meV_per_atom": 18, "magnetic_order": "none"}, "notes_on_the_results": {"notes": ["Part of Y 4d lies far down, among the s bands, which pull its lower mark down to −12.2 eV, and can pull its centre too, which comes out at −4.51 eV, so neither is given as a value.", "Within 1.5 eV of the Fermi level the density of states, per eV and atom and averaged over about 0.1 eV, is highest (0.58) at +1.10 eV. Unaveraged, it is under 0.002, as in a gap or a very light band, from about −3.42 to −1.17 eV."]}, "run_times": {"this_property": ["Our DFT code, r²SCAN single point with density of states, 2 runs (16 atoms, 6×6×6 k-mesh, 10×10×10 k-mesh for the density of states): 23 to 49 s each on 16 vCPUs (AMD EPYC).", "Of these, the runs added for the analysis of the shells (methods run: r²SCAN) used 13 vCPU-minutes.", "Of these, the runs added for the analysis of the Fermi level (methods run: r²SCAN) used 6.1 vCPU-minutes.", "A calculation may also rest on runs that weren't added for it."]}}